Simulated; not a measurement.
{"formula": "ZrMo2O8", "space_group": "C2/m", "property": "spin–orbit splittings at the band edges", "method": {"name": "r²SCAN with spin–orbit coupling", "program": "dft", "known_error": "In our tests on 11 semiconductors with no atom heavier than tellurium, r²SCAN's split-off energies were typically 5% under the measured ones (in Carrier and Wei, arXiv:cond-mat/0403409), while its gaps are usually too narrow, and its spin splittings have had only one test against measurement (Sakano et al., arXiv:1205.3005)."}, "notes": ["The bands, and so the gap, were made self-consistent with spin–orbit coupling, with no atom moved.", "The crystal has an inversion, which with time reversal keeps every level twofold, so no band's spins are split.", "Coordinates of k are in the reciprocal axes of the conventional cell.", "The remaining notes are on the crystal's structure and ground state.", "In a wide-gap oxide of Ti, V, Nb, Ta, Mo or W, the gap in r²SCAN+rVV10 is typically 0 to 15% below the measured edge of absorption, by our tests."], "caution": "The crystal's structure or ground state is in some doubt; see the notes after the results.", "values": {"r²SCAN_gap_without_the_coupling_eV": 3.32, "r²SCAN_gap_with_the_coupling_eV": 3.32, "valence_top_at": "near k = (0, 0.25, 0)", "conduction_bottom_at": "zone-boundary point k = (0, 0, 0.5)", "valence_spin_splitting_meV": 0, "valence_spin_splitting_coefficient_α_eV_Å": 0, "conduction_spin_splitting_meV": 0, "conduction_spin_splitting_coefficient_α_eV_Å": 0}, "structure": {"cell": {"a": 9.713, "b": 6.024, "c": 5.384, "beta": 94.35}, "sites": [["Zr", "2a", 0, 0, 0], ["Mo", "4i", 0.3452, 0, 0.3171], ["O", "4i", 0.1612, 0, 0.2839], ["O", "4i", 0.3882, 0, 0.6324], ["O", "8j", 0.107, 0.2446, 0.8243]], "relaxed_in": "r²SCAN+rVV10", "starting_structure": "a calculated one from the Materials Project"}, "ground_state": {"method": "r²SCAN+rVV10", "program": "dft", "energy_above_hull_meV_per_atom": 26, "magnetic_order": "none"}, "notes_on_the_results": {"notes": ["Without the coupling, neither edge is a threefold level that lies clear of the other bands, so no split-off energy is given.", "The remaining notes are on the crystal's structure and ground state.", "The crystal's relaxation moved far from the starting structure.", "The crystal lies 26 meV per atom above another structure of this formula, a measured one (COD 1540280) in space group C2/c."]}, "run_times": {"this_property": ["r²SCAN single point, 2 runs (11 atoms): 4 s (72 k-points) and 11 s (240 k-points) on 4 vCPUs (AMD EPYC).", "r²SCAN single point with band energies (11 atoms, 72 k-points, bands at 123 k-points): 8 s on 16 vCPUs (Intel Xeon).", "r²SCAN single point with band energies (11 atoms, 72 k-points, bands at 19 k-points): 7 s on 4 vCPUs (AMD EPYC).", "r²SCAN+SOC single point with band energies (11 atoms, 72 k-points, with a search for the band edges): 91 s on 16 vCPUs (Intel Xeon).", "Together these used 28 vCPU-minutes."]}}